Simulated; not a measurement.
{"molecule": "AlCl3(NHMe2)", "what": "The cross section and rate for the ionisation of trichloro(dimethylamine)aluminium by electrons, with its polarisability, in the gas", "formula": "C2H7AlCl3N", "ligands": {"NHMe2": "dimethylamine"}, "about": "Each species is calculated as one molecule in vacuum, in its lowest form found. Molecules are chosen to fill series, and some have never been made.", "series": ["The ions of MCl3(NHMe2), in the gas", "The ions of Al(NHMe2)X3, in the gas", "The ions of AlCl3L (L neutral), in the gas"], "method": {"structure": "The lowest form found of the neutral, a singlet, from starts that the learned potential OrbMol-v2 proposed. It was relaxed in ωB97X-D3(BJ), in PySCF.", "cross_section": "The binary-encounter-Bethe (BEB) model of Kim and Rudd (Phys. Rev. A 50, 3954), a formula with no fitted constant, on the binding and kinetic energies of Hartree–Fock orbitals from PySCF 2.15.1. Those are in def2-TZVP. The level with the largest share (95%) of the orbital that ωB97X-D3(BJ)'s ion lacks is moved to ωB97M-V's vertical ionisation energy, as is any that lies above that, and the others keep Hartree–Fock's energies, which are often too deep. The rates depend strongly on those levels, so they're rougher than the peak. It's the total over all the ions that a collision gives, but leaves out excitation followed by autoionisation. Orbitals of like energies are listed together. Atoms beyond Ne have that basis uncontracted, and SBKJC core potentials, after Huo and Kim (Chem. Phys. Lett. 319, 576). Ionisation from those cores is left out.", "on_G₀W₀'s_levels": "The same sum, on ωB97X-D3(BJ)'s orbitals in that basis, with their binding energies from PySCF's G₀W₀ (density-fitted, by analytic continuation), and with no level moved. Each estimates a band of the photoelectron spectrum, without spin–orbit coupling, though beyond about 20 eV a real band often breaks up into satellites. Levels that DFT puts deeper than 40 eV only keep DFT's energies, and are marked so. A level's make-up is Löwdin's, in the free atoms' orbitals.", "dipole_and_polarisability": "ωB97M-V without its VV10 term, in PySCF, with all electrons in x2c-TZVPPall and diffuse functions. The polarisability is the electronic part alone, from the dipole in small static fields."}, "checks_against_measurements": ["On 13 measured peak cross sections of main-group molecules (etchants, CO2 and halides of Si, Ga, Ge and Sn), BEB on Hartree–Fock's levels is off by a mean of 1.54 Å² (20.6%), and it misses the limits that were set beforehand (20% in values, 50% in their differences, and 85% of those with the right sign). Its mean signed error is -9.8%, and its largest is 3.71 Å². Its differences between related molecules are 38% off, and 10 of the 11 that are clearly not zero have the right sign. On those 13, BEB on G₀W₀'s levels is off by 22.7%, and misses the limits too. On 7 more (alcohols, oxides of nitrogen and C2H2), which are too few to judge, the two are off by 12.5% and 20.6%, or 16.1% and 19.5% with a rough value for SiMe4.", "The rates, and the cross sections away from the peak, aren't checked.", "On 240 measured photoelectron bands up to 20 eV, of 50 small closed-shell molecules with no metal (matched in order), G₀W₀ is off by a mean of 0.24 eV (1.6%) and at most 1.0 eV, which passes the limit of 3% that was set beforehand. On 58 measured first bands of closed shells, many with heavy atoms, G₀W₀ is off by a mean of 0.15 eV (1.3%) and at most 0.5 eV, which passes the limit of 3% that was set beforehand. Radicals' aren't checked.", "On 16 measured polarisabilities (of hydrides, halides, three metallocenes and OsO4), ωB97M-V is off by a mean of 0.31 Å³ (3.6%), which passes the limit of 6% that was set beforehand, as do its trends. It had no case like this one, so this counts as unchecked."], "vertical_ionisation_energy_eV": {"ωB97M-V": 10.82, "PBE0-D3(BJ)": 10.33, "r²SCAN-D4": 10.06, "B2GP-PLYP-D3(BJ)": 10.75, "CCSD(T)": 11.01}, "Hartree–Fock_orbitals_[binding_eV,kinetic_eV,electrons]": [[11.7, 24.1, 2, "moved to the ionisation energy"], [12.1, 23.4, 4], [12.4, 23.5, 6], [13.7, 22.6, 4], [13.9, 31.8, 2], [15.5, 33.2, 2], [15.6, 25.1, 2], [15.9, 27.9, 2], [16.4, 27.7, 2], [18.0, 35.1, 2], [19.2, 29.2, 2], [20.3, 31.5, 2], [25.3, 37.6, 2], [27.4, 37.0, 2], [28.9, 14.3, 6], [35.2, 47.0, 2], [307.5, 435.9, 4], [426.0, 601.9, 2]], "BEB_cross_section_Å²": {"12 eV": 0.151, "15 eV": 2.08, "20 eV": 6.44, "30 eV": 12.7, "50 eV": 17.9, "70 eV": 19.0, "100 eV": 18.4, "200 eV": 14.4, "500 eV": 8.31, "1000 eV": 5.0}, "its_peak": {"eV": 72, "Å²": 19.0}, "BEB_rate_coefficient_for_Maxwellian_electrons_m³_per_s": {"kT = 2 eV": {"value": 2.8e-16, "with_the_methods'_highest_and_lowest_ionisation_energies": [2.7e-16, 3.3e-16]}, "kT = 3 eV": {"value": 2.9e-15, "with_the_methods'_highest_and_lowest_ionisation_energies": [2.8e-15, 3.2e-15]}, "kT = 5 eV": {"value": 2.2e-14, "with_the_methods'_highest_and_lowest_ionisation_energies": [2.2e-14, 2.3e-14]}, "kT = 10 eV": {"value": 1.2e-13, "with_the_methods'_highest_and_lowest_ionisation_energies": [1.2e-13, 1.3e-13]}}, "on_G₀W₀'s_levels": {"G₀W₀_levels_[binding_eV,kinetic_eV,electrons,make-up]": [[11.1, 24.4, 2, "100% Cl 3p"], [11.5, 23.7, 4, "97% Cl 3p"], [11.8, 22.8, 2, "98% Cl 3p"], [11.8, 24.8, 4, "88% Cl 3p"], [13.0, 22.1, 2, "88% Cl 3p"], [13.0, 27.6, 4, "57% Cl 3p"], [14.7, 33.3, 2, "54% C 2p, 33% H 1s"], [14.8, 27.3, 2, "29% C 2p, 27% H 1s"], [15.0, 25.6, 2, "32% Cl 3p, 27% C 2p"], [15.5, 28.2, 2, "60% C 2p, 36% H 1s"], [16.9, 36.2, 2, "45% C 2p, 32% N 2p"], [17.8, 29.1, 2, "39% C 2p, 30% N 2p"], [18.8, 32.2, 2, "40% N 2p, 30% C 2p"], [22.9, 38.5, 2, "35% H 1s, 29% C 2s"], [24.4, 14.5, 6, "83% Cl 3s"], [24.5, 37.9, 2, "46% C 2s, 29% H 1s"], [30.5, 47.8, 2, "49% N 2s"], [281.4, 435.5, 4, "99% C 1s", "DFT's"], [394.8, 601.4, 2, "100% N 1s", "DFT's"]], "BEB_cross_section_Å²": {"12 eV": 0.299, "15 eV": 2.79, "20 eV": 7.76, "30 eV": 14.7, "50 eV": 20.2, "70 eV": 21.1, "100 eV": 20.3, "200 eV": 15.7, "500 eV": 9.01, "1000 eV": 5.41}, "its_peak": {"eV": 70, "Å²": 21.1}, "BEB_rate_coefficient_for_Maxwellian_electrons_m³_per_s": {"kT = 2 eV": 3.7e-16, "kT = 3 eV": 3.7e-15, "kT = 5 eV": 2.7e-14, "kT = 10 eV": 1.5e-13}, "agreement": "Its first level, at 11.08 eV, is 2% above ωB97M-V's vertical ionisation energy without its spin–orbit shift. Its peak is 11% above that on Hartree–Fock's levels, and its rate at kT = 3 eV is 27% above theirs."}, "in_ωB97M-V": {"dipole_moment_D": 6.52, "mean_polarisability_Å³": 14.5}, "atoms_in_ωB97X-D3(BJ)_Å": "Al 0.000 0.000 0.000; Cl 0.988 -1.706 0.763; Cl -0.755 -0.230 -1.961; Cl 0.897 1.862 0.435; C -2.566 1.144 0.673; N -1.658 0.050 1.094; C -1.361 0.111 2.545; H -3.494 1.125 1.265; H -2.797 1.033 -0.394; H -2.051 2.101 0.828; H -2.119 -0.839 0.900; H -2.292 0.095 3.131; H -0.814 1.042 2.749; H -0.727 -0.741 2.821", "run_times": ["ωB97X-D3(BJ) relaxations of a neutral species, with its vibrations, and its single points in four functionals and with spin–orbit coupling, and its ions at that structure, its Hartree–Fock orbitals and its dipole in small fields, in PySCF (14 atoms): 679 s on 8 vCPUs (AMD EPYC).", "ωB97X-D3(BJ) single points of a neutral and its cation, with the neutral's Hartree–Fock orbitals and G0W0 levels, in PySCF (14 atoms): 257 s on 8 vCPUs (AMD EPYC)."]}